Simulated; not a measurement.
{"formula": "Ca3Pd8Bi", "space_group": "R3m", "property": "plasma frequency and Fermi velocity", "method": {"name": "r²SCAN", "program": "The DFT code and BoltzTraP2 26.3.1", "known_error": "In our tests on 28 metals, its plasma frequencies missed the measured ones by 13% in the median and were mostly too high, most of all in the magnets Fe and FeSn, at 1.7 and 2.6 times the measured."}, "notes": ["BoltzTraP2 interpolated the bands from 663 irreducible k-points. The sums over the Fermi surface are at 300 K, without spin–orbit coupling. The plasma frequency is Drude's, unscreened. All electrons are taken to have one mean free path λ, which isn't calculated. Correlations that make electrons heavier are left out."], "structure": {"cell": {"a": 5.435, "c": 26.517}, "sites": [["Ca", "3a", 0, 0, 0], ["Ca", "3a", 0, 0, 0.1286], ["Ca", "3a", 0, 0, 0.5104], ["Pd", "3a", 0, 0, 0.3145], ["Pd", "3a", 0, 0, 0.815], ["Pd", "9b", 0.1655, 0.8345, 0.3998], ["Pd", "9b", 0.1664, 0.8336, 0.8978], ["Bi", "3a", 0, 0, 0.6386]], "relaxed_in": "r²SCAN", "starting_structure": "a calculated one from the Alexandria database"}, "values": {"plasma_frequency_eV": 2.91, "rms_fermi_velocity_1e5_m_per_s": 3.2, "resistivity_times_mean_free_path_1e-16_ohm_m2": 19.6, "lowest_plasma_frequency_eV": 2.52, "highest_plasma_frequency_eV": 3.09, "resistivity_times_mean_free_path_along_best_axis_1e-16_ohm_m2": 17.4, "resistivity_times_mean_free_path_along_worst_axis_1e-16_ohm_m2": 26.3}, "ground_state": {"method": "r²SCAN", "program": "dft", "energy_above_hull_meV_per_atom": 31, "magnetic_order": "none"}, "notes_on_the_results": {"notes": ["The plasma frequency is 3.09 eV in the ab plane and 2.52 along c, with a root mean square of 2.91. On their own k-mesh, these sums have 0.60 states per eV and atom at the Fermi level.", "The resistivity times λ is 17.4 × 10⁻¹⁶ Ω m² in the ab plane and 26.3 along c, with a harmonic mean of 19.6."]}, "run_times": {"this_property": ["r²SCAN single point with band energies (12 atoms, 196 k-points, bands at 48 k-points): 41 s on 4 vCPUs (AMD EPYC).", "r²SCAN single point with band energies, 6 runs (12 atoms, 196 k-points): from 11 s (bands at 98 k-points) to 71 s (bands at 663 k-points) on 16 vCPUs (AMD EPYC), summing to 4.4 min.", "BoltzTraP2, band interpolation and Boltzmann transport, 4 runs (12 atoms, 8 bands): from 3 s (48 irreducible k-points) to 6 s (663 irreducible k-points) on 4 vCPUs (AMD EPYC), summing to 15 s.", "Together these used 74 vCPU-minutes."]}}